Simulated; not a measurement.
{"formula": "SrCoO3", "space_group": "R-3m", "property": "a calculation that gave no result", "of": {"calculation": "small strains"}, "method": {"name": "small strains, for the crystal as relaxed in r²SCAN+U (U = 2.3 eV on Co)", "program": "The DFT code for the ground state"}, "notes": ["The remaining notes are on the crystal's structure and ground state.", "A real form can lie above another if it is made at high pressure or temperature. DFT can also misrank two forms, as r²SCAN puts rutile above anatase, and hcp Co above bcc.", "r²SCAN+U can choose the wrong magnetic order, or give one to a crystal that really has none.", "With a U, an order of the d orbitals can distort a crystal far more than it really does."], "caution": "The crystal's structure or ground state is in some doubt; see the notes after the results.", "structure": {"cell": {"a": 5.436, "c": 6.576}, "sites": [["Sr", "3a", 0, 0, 0], ["Co", "3b", 0, 0, 0.5], ["O", "9e", 0.5, 0, 0]], "relaxed_in": "r²SCAN+U (U = 2.3 eV on Co)", "starting_structure": "a measured one from the Crystallography Open Database"}, "ground_state": {"method": "r²SCAN+U", "program": "dft", "energy_above_hull_meV_per_atom": 86, "magnetic_order": "ferromagnetic", "kind_of_order_is_decided_in_this_method": false}, "notes_on_the_results": {"notes": ["A strained cell's electrons did not reach self-consistency.", "The remaining notes are on the crystal's structure and ground state.", "The crystal's structure is within 0.1 Å of space group Pm-3m.", "The crystal's relaxation began in space group Pm-3m with 5 atoms in the primitive cell, and didn't keep that symmetry.", "Another structure of this formula, one built by analogy with a form of BaSr₃Co₄O₁₂, in space group Pnma, lies 83 meV per atom below the crystal.", "The magnetic order is undecided, since the lowest states are too close to rank with confidence.", "The Co ions lie on a symmetry axis and, by a rough count from the net moment, may have their d level partly filled, and no run started from a Jahn–Teller distortion that alternates from ion to ion. So r²SCAN+U could have missed a gap that needs such a distortion, or an order of the orbitals or charges.", "The crystal comes out as a metal with its U, which suits insulators: a U favours moments, and an order of charges or orbitals that would open a gap can be missed."]}, "run_times": {"this_calculation": ["r²SCAN+U relaxation in a fixed cell for the elastic constants, 3 runs (5 atoms, 18×18×18 k-mesh, spin-polarised, 1 step): 1.9 to 2.3 min each on 16 vCPUs (AMD EPYC), summing to 6.4 min.", "r²SCAN+U relaxation in a fixed cell for the elastic constants, with its SCF unconverged, 4 runs (5 atoms, 18×18×18 k-mesh, spin-polarised): 4.2 to 9.2 min each on 16 vCPUs (AMD EPYC), summing to 26 min.", "Together these used 8.7 vCPU-hours."]}}